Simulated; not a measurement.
{"series": "Ions by the loss of F from SnFₙ(NH2), in the gas", "what_changes": "the number of F ligands, n", "about": "These values are gathered from the members' own records, and the series may have further members that aren't given here. A pair of members is compared in the methods that have both. The methods disagree on it if two put it in opposite orders, each by more than any stated margin, and it's otherwise too close to tell if one is within that margin. Signs are counted likewise. A percentage is null where the mean size is within the margin. Agreement between methods doesn't show that they're right.", "quantities": [{"quantity": "the threshold at 0 K of dissociative attachment, with the electron on what is lost, in eV", "methods_and_checks": ["A threshold is the least energy that an electron has to bring for the parts at rest, with no barrier or resonance calculated, and a negative one means that the step gives out energy. Single points in PySCF, in a triple-zeta basis with diffuse functions (quadruple zeta for CCSD(T)), on ωB97X-D3(BJ) structures, with a shared spin–orbit shift and, unless the value is vertical, zero-point energy. A member may never have been made. Each ion has the lowest form that any start reached. Other isomers weren't searched for, and may lie lower. Thresholds of attachment aren't checked against measurements."], "members": [{"member": "e⁻ + SnF(NH2) → Sn(NH2) + F⁻", "ωB97M-V": 1.9, "PBE0-D3(BJ)": 1.88, "r²SCAN-D4": 1.96, "B2GP-PLYP-D3(BJ)": 1.86, "CCSD(T)": 1.91}, {"member": "e⁻ + SnF2(NH2) → SnF(NH2) + F⁻", "ωB97M-V": -0.43, "PBE0-D3(BJ)": -0.29, "r²SCAN-D4": -0.14, "B2GP-PLYP-D3(BJ)": -0.52, "CCSD(T)": -0.44}, {"member": "e⁻ + SnF3(NH2) → SnF2(NH2) + F⁻", "ωB97M-V": 1.31, "PBE0-D3(BJ)": 1.25, "r²SCAN-D4": 1.23, "B2GP-PLYP-D3(BJ)": 1.25, "CCSD(T)": 1.43}], "agreement": {"margin": 0.05, "all methods": {"on_each_member's_sign": {"agree": 3, "disagree": 0}, "on_each_pair's_order": {"agree": 3, "disagree": 0}}, "PBE0-D3(BJ) against ωB97M-V": {"on_each_member's_sign": {"agree": 3, "disagree": 0}, "on_each_pair's_order": {"agree": 3, "disagree": 0}, "mean_difference": 0.02, "mean_absolute_difference_as_percent_of_the_mean_size": 6.0, "mean_absolute_difference_in_changes_between_members_as_percent_of_their_mean_size": 8.6}, "r²SCAN-D4 against ωB97M-V": {"on_each_member's_sign": {"agree": 3, "disagree": 0}, "on_each_pair's_order": {"agree": 3, "disagree": 0}, "mean_difference": 0.09, "mean_absolute_difference_as_percent_of_the_mean_size": 11.8, "mean_absolute_difference_in_changes_between_members_as_percent_of_their_mean_size": 15.9}, "B2GP-PLYP-D3(BJ) against ωB97M-V": {"on_each_member's_sign": {"agree": 3, "disagree": 0}, "on_each_pair's_order": {"agree": 3, "disagree": 0}, "mean_difference": -0.0633, "mean_absolute_difference_as_percent_of_the_mean_size": 5.2, "mean_absolute_difference_in_changes_between_members_as_percent_of_their_mean_size": 2.1}, "CCSD(T) against ωB97M-V": {"on_each_member's_sign": {"agree": 3, "disagree": 0}, "on_each_pair's_order": {"agree": 3, "disagree": 0}, "mean_difference": 0.04, "mean_absolute_difference_as_percent_of_the_mean_size": 3.8, "mean_absolute_difference_in_changes_between_members_as_percent_of_their_mean_size": 5.6}}}, {"quantity": "the threshold at 0 K of dissociative ionisation, in eV", "methods_and_checks": ["A threshold is the least energy that an electron has to bring for the parts at rest, with no barrier or resonance calculated, and a negative one means that the step gives out energy. Single points in PySCF, in a triple-zeta basis with diffuse functions (quadruple zeta for CCSD(T)), on ωB97X-D3(BJ) structures, with a shared spin–orbit shift and, unless the value is vertical, zero-point energy. A member may never have been made. Each ion has the lowest form that any start reached. Other isomers weren't searched for, and may lie lower. The check that follows covers only the members that are marked as within it. On 16 measured thresholds of dissociative ionisation (of halomethanes, three hydrides and three carbonyls), ωB97M-V is off by a mean of 0.25 eV (2.1%), which passes the limit of 3% that was set beforehand, as do its trends."], "members": [{"member": "e⁻ + SnF(NH2) → Sn(NH2)⁺ + F + 2 e⁻", "ωB97M-V": 11.82, "PBE0-D3(BJ)": 11.73, "r²SCAN-D4": 11.95, "B2GP-PLYP-D3(BJ)": 11.77, "CCSD(T)": 11.86}, {"member": "e⁻ + SnF2(NH2) → SnF(NH2)⁺ + F + 2 e⁻", "ωB97M-V": 11.97, "PBE0-D3(BJ)": 11.91, "r²SCAN-D4": 12.12, "B2GP-PLYP-D3(BJ)": 11.87, "CCSD(T)": 12.03}, {"member": "e⁻ + SnF3(NH2) → SnF2(NH2)⁺ + F + 2 e⁻", "note": "SnF2(NH2)⁺ keeps 1 imaginary mode, of up to 148i cm⁻¹, which pushing the atoms that way didn't remove.", "ωB97M-V": 13.42, "PBE0-D3(BJ)": 13.29, "r²SCAN-D4": 13.46, "B2GP-PLYP-D3(BJ)": 13.41, "CCSD(T)": 13.53}], "agreement": {"margin": 0.05, "all methods": {"on_each_member's_sign": {"agree": 3, "disagree": 0}, "on_each_pair's_order": {"agree": 3, "disagree": 0}}, "PBE0-D3(BJ) against ωB97M-V": {"on_each_member's_sign": {"agree": 3, "disagree": 0}, "on_each_pair's_order": {"agree": 3, "disagree": 0}, "mean_difference": -0.0933, "mean_absolute_difference_as_percent_of_the_mean_size": 0.8, "mean_absolute_difference_in_changes_between_members_as_percent_of_their_mean_size": 4.4}, "r²SCAN-D4 against ωB97M-V": {"on_each_member's_sign": {"agree": 3, "disagree": 0}, "on_each_pair's_order": {"agree": 3, "disagree": 0}, "mean_difference": 0.107, "mean_absolute_difference_as_percent_of_the_mean_size": 0.9, "mean_absolute_difference_in_changes_between_members_as_percent_of_their_mean_size": 6.9}, "B2GP-PLYP-D3(BJ) against ωB97M-V": {"on_each_member's_sign": {"agree": 3, "disagree": 0}, "on_each_pair's_order": {"agree": 3, "disagree": 0}, "mean_difference": -0.0533, "mean_absolute_difference_as_percent_of_the_mean_size": 0.4, "mean_absolute_difference_in_changes_between_members_as_percent_of_their_mean_size": 5.6}, "CCSD(T) against ωB97M-V": {"on_each_member's_sign": {"agree": 3, "disagree": 0}, "on_each_pair's_order": {"agree": 3, "disagree": 0}, "mean_difference": 0.07, "mean_absolute_difference_as_percent_of_the_mean_size": 0.6, "mean_absolute_difference_in_changes_between_members_as_percent_of_their_mean_size": 4.4}}}, {"quantity": "the threshold at 0 K of dissociative attachment, with the electron on what remains, in eV", "methods_and_checks": ["A threshold is the least energy that an electron has to bring for the parts at rest, with no barrier or resonance calculated, and a negative one means that the step gives out energy. Single points in PySCF, in a triple-zeta basis with diffuse functions (quadruple zeta for CCSD(T)), on ωB97X-D3(BJ) structures, with a shared spin–orbit shift and, unless the value is vertical, zero-point energy. A member may never have been made. Each ion has the lowest form that any start reached. Other isomers weren't searched for, and may lie lower. Thresholds of attachment aren't checked against measurements."], "members": [{"member": "e⁻ + SnF(NH2) → Sn(NH2)⁻ + F", "ωB97M-V": 4.72, "PBE0-D3(BJ)": 4.48, "r²SCAN-D4": 4.57, "B2GP-PLYP-D3(BJ)": 4.7, "CCSD(T)": 4.66}, {"member": "e⁻ + SnF2(NH2) → SnF(NH2)⁻ + F", "ωB97M-V": 2.37, "PBE0-D3(BJ)": 2.33, "r²SCAN-D4": 2.52, "B2GP-PLYP-D3(BJ)": 2.32, "CCSD(T)": 2.35}, {"member": "e⁻ + SnF3(NH2) → SnF2(NH2)⁻ + F", "ωB97M-V": 1.41, "PBE0-D3(BJ)": 1.38, "r²SCAN-D4": 1.49, "B2GP-PLYP-D3(BJ)": 1.36, "CCSD(T)": 1.5}], "agreement": {"margin": 0.05, "all methods": {"on_each_member's_sign": {"agree": 3, "disagree": 0}, "on_each_pair's_order": {"agree": 3, "disagree": 0}}, "PBE0-D3(BJ) against ωB97M-V": {"on_each_member's_sign": {"agree": 3, "disagree": 0}, "on_each_pair's_order": {"agree": 3, "disagree": 0}, "mean_difference": -0.103, "mean_absolute_difference_as_percent_of_the_mean_size": 3.6, "mean_absolute_difference_in_changes_between_members_as_percent_of_their_mean_size": 6.3}, "r²SCAN-D4 against ωB97M-V": {"on_each_member's_sign": {"agree": 3, "disagree": 0}, "on_each_pair's_order": {"agree": 3, "disagree": 0}, "mean_difference": 0.0267, "mean_absolute_difference_as_percent_of_the_mean_size": 4.5, "mean_absolute_difference_in_changes_between_members_as_percent_of_their_mean_size": 9.1}, "B2GP-PLYP-D3(BJ) against ωB97M-V": {"on_each_member's_sign": {"agree": 3, "disagree": 0}, "on_each_pair's_order": {"agree": 3, "disagree": 0}, "mean_difference": -0.04, "mean_absolute_difference_as_percent_of_the_mean_size": 1.4, "mean_absolute_difference_in_changes_between_members_as_percent_of_their_mean_size": 0.9}, "CCSD(T) against ωB97M-V": {"on_each_member's_sign": {"agree": 3, "disagree": 0}, "on_each_pair's_order": {"agree": 3, "disagree": 0}, "mean_difference": 0.00333, "mean_absolute_difference_as_percent_of_the_mean_size": 2.0, "mean_absolute_difference_in_changes_between_members_as_percent_of_their_mean_size": 4.5}}}]}